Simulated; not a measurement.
{"formula": "HgNpVI6", "space_group": "P312", "property": "Mössbauer parameters", "of": {"nucleus": "237Np"}, "method": {"name": "r²SCAN+rVV10", "program": "dft", "known_error": "In our tests its isomer shifts missed 6 measured ones by 6 mm/s on average, of a range of 92."}, "notes": ["The parameters are for atoms at rest. They are calculated with harder PAW data than usual. Velocities are for the γ ray of 59.54 keV. They are calculated without the U, on the structure and in the magnetic order that r²SCAN+U+rVV10 gave. The coupling is eQVzz, for the ground level's tabulated quadrupole moment Q of +3886 mb (Stone, IAEA, INDC(NDS)-0833, 2021).", "The isomer shift is against NpAl₂, from the density at the nucleus by a straight line that is fitted to the measured shifts of 6 sites. So few sites, of which only one is in a metal, make the known error itself unsure. The one of Np(VI) was missed by 16 mm/s when it was left out of the fit. We haven't compared this nucleus's calculated couplings with measured ones.", "Spin–orbit coupling is left out, which can move the gradients at and beside Hg, Np and I. In our tests it moved some heavy elements' by next to nothing, and Bi's in Bi₂Se₃ by over half.", "The gradients are those of the magnetic state, whose order, uneven filling of the orbitals or slight distortion can give a site a gradient or an asymmetry that the structure's symmetry forbids.", "The remaining notes are on the crystal's structure and ground state.", "A partly filled 5f shell has several states in r²SCAN, and a calculation can end in one that is up to 0.1 eV per atom above the lowest, with another gap and another ranking of the magnetic orders.", "The ground state's moments on neptunium are the spins alone, without the orbital moments that spin–orbit coupling brings. The real moments on neptunium, and their order, may be quite different, or they may vanish.", "r²SCAN puts the filled 5f levels of neptunium too high and the empty ones too low, so the real gap may be much wider than r²SCAN's, as it was by 1.5 to 2 eV in our tests of three dioxides.", "The ground state leaves out spin–orbit coupling, which may narrow its gap.", "r²SCAN+U+rVV10 can choose the wrong magnetic order, or give one to a crystal that really has none."], "caution": "The crystal's structure or ground state is in some doubt; see the notes after the results.", "values": {"sites": {"Np": {"isomer_shift_mm_per_s": 5, "quadrupole_coupling_mm_per_s": null}}}, "structure": {"cell": {"a": 7.286, "c": 8.678}, "sites": [["Hg", "1a", 0, 0, 0], ["Np", "1d", "1/3", "2/3", 0.5], ["V", "1f", "2/3", "1/3", 0.5], ["I", "6l", 0.3535, 0.0153, 0.6967]], "relaxed_in": "r²SCAN+U+rVV10 (U = 1 eV on V)", "starting_structure": "a calculated one from the Alexandria database"}, "ground_state": {"method": "r²SCAN+U+rVV10", "program": "dft", "energy_above_hull_meV_per_atom": 135, "magnetic_order": "ferromagnetic"}, "notes_on_the_results": {"notes": ["At Np the calculation gives a quadrupole coupling eQVzz of −18.50 mm/s, from Vzz = −9.46 along c and η = 0, with Vzz in 10²¹ V/m².", "No quadrupole coupling is given as a value, since the f shell may be partly filled, and this calculation can't be relied on for which of its orbitals are filled.", "No hyperfine field is given, since at Np it usually comes mostly from the 5f electrons' orbital moment, which needs spin–orbit coupling.", "The remaining notes are on the crystal's structure and ground state.", "The crystal's strongest bonds, judged by their lengths, formed layers before its relaxation, and now form a three-dimensional network."]}, "run_times": {"this_property": ["r²SCAN+rVV10 single point (9 atoms, 24 k-points, spin-polarised): 2.0 min on 4 vCPUs (Intel Xeon).", "r²SCAN+rVV10 single point (9 atoms, 5×5×5 k-mesh, spin-polarised): 1.9 min on 16 vCPUs (Intel Xeon).", "r²SCAN+rVV10 single point with electric field gradients (9 atoms, 5×5×5 k-mesh, spin-polarised, 800 eV cutoff): 3.8 min on 16 vCPUs (Intel Xeon).", "Together these used 99 vCPU-minutes."]}}